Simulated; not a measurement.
{"material": "amorphous Sn₄₉In₃₁Al₂₀ oxide", "nominal_atomic_percent": {"Al": 7.29, "In": 11.29, "O": 63.57, "Sn": 17.85}, "how_its_cells_were_made": "The learned potential PET-MAD-S 1.6 cooled 6 melts of about 99 atoms (starting temperature 3400 to 4100 K) at 74 to 89 K/ps, with its pressure corrected to DFT's, to 45% of their starting temperature, and then to 300 K in a few ps. VASP, in r²SCAN+rVV10 without spin, then relaxed each glass's atoms and volume at 0 K. Springs kept the hot anions from pairing. So fast a quench leaves more disorder than a real glass has, and the composition may really crystallise or unmix.", "cell": "Number 1 of 6. One cell's values scatter about the glass's.", "atoms_in_the_cell": {"Al": 7, "In": 11, "O": 63, "Sn": 18}, "structure": {"method": "A learned potential's quench, last relaxed in r²SCAN+rVV10 by our DFT code.", "cubic_cell_side_angstrom": 10.695, "positions_angstrom": {"Al": [[5.87, 1.22, 0.99], [9.87, 3.17, 9.12], [10.15, 5.35, 7.07], [3.78, 3.44, 0.92], [5.43, 7.22, 2.66], [7.79, 4.59, 5.04], [2.69, 9.3, 9.41]], "In": [[3.55, 1.71, 3.46], [0.6, 7.93, 0.79], [0.63, 0.22, 4.17], [2.54, 3.67, 6.52], [6.05, 9.63, 8.91], [1.02, 7.36, 4.84], [1.61, 4.75, 9.88], [4.75, 6.59, 10.45], [6.62, 3.97, 8.31], [1.06, 0.48, 7.57], [8.38, 2.06, 3.19]], "O": [[2.25, 0.49, 9.67], [6.88, 8.2, 2.81], [9.75, 10.16, 7.28], [7.11, 1.11, 4.55], [7.7, 8.74, 5.15], [10.64, 0.72, 1.99], [0.38, 4.06, 6.34], [5.55, 3.0, 0.87], [7.14, 3.43, 6.27], [8.16, 2.61, 9.14], [8.39, 6.18, 1.25], [9.99, 7.59, 9.79], [3.38, 3.26, 9.89], [10.54, 9.03, 4.38], [1.99, 2.38, 4.76], [6.79, 3.93, 3.41], [3.75, 3.81, 2.79], [5.19, 0.54, 10.21], [7.58, 1.32, 1.27], [0.06, 6.97, 6.72], [8.82, 3.53, 1.53], [3.97, 10.03, 8.16], [6.53, 5.92, 4.91], [5.75, 5.85, 1.49], [8.3, 10.31, 2.97], [6.38, 7.9, 10.07], [5.17, 0.43, 2.44], [2.25, 5.26, 8.0], [5.34, 7.98, 6.95], [5.28, 2.42, 7.87], [0.67, 5.89, 0.83], [9.93, 6.68, 3.48], [1.24, 9.15, 8.43], [3.39, 7.61, 9.21], [8.14, 7.71, 8.03], [6.98, 0.31, 7.5], [7.36, 5.02, 9.96], [9.54, 8.7, 1.46], [4.52, 8.04, 1.35], [5.22, 5.59, 8.58], [1.93, 10.3, 5.85], [2.8, 1.97, 1.39], [0.46, 3.06, 10.36], [4.2, 6.23, 3.51], [10.03, 1.78, 4.46], [10.27, 1.92, 7.91], [2.19, 9.2, 0.49], [3.17, 5.21, 0.71], [4.72, 2.64, 4.96], [10.19, 0.46, 10.16], [7.92, 10.11, 9.89], [2.43, 10.64, 3.17], [2.61, 1.88, 7.47], [0.83, 4.0, 2.5], [10.11, 4.87, 8.76], [8.5, 5.6, 6.4], [4.57, 8.8, 3.92], [2.79, 7.65, 6.11], [4.11, 4.97, 6.09], [1.65, 5.38, 4.47], [1.89, 7.58, 2.71], [5.05, 0.02, 5.48], [9.22, 4.22, 4.05]], "Sn": [[0.39, 3.52, 4.44], [9.9, 5.16, 2.12], [5.0, 4.55, 4.31], [6.33, 10.02, 3.85], [10.16, 8.38, 7.96], [8.1, 6.91, 10.04], [3.74, 9.39, 6.08], [8.96, 10.57, 0.96], [2.45, 5.51, 2.62], [3.24, 9.11, 2.32], [8.7, 0.71, 8.5], [7.04, 4.4, 1.26], [1.12, 1.33, 0.47], [6.08, 1.66, 6.16], [3.79, 6.48, 7.46], [7.14, 7.25, 6.33], [8.87, 8.39, 3.4], [3.86, 1.55, 8.99]]}}, "density": {"method": "The volume that VASP's r²SCAN+rVV10 gave after the learned potential's quench.", "known_error": "It was 4% from the measured density (root mean square) in 45 oxide glasses and dense films.", "g_per_cm3": 6.24}, "thermal_conductivity": {"method": "Calculated by the harmonic theory of Allen and Feldman, in r²SCAN+rVV10 without spin, by our plane-wave PAW DFT code. That relaxed the cell's atoms again at its volume, to 0.003 eV/Å, and found its force constants by perturbation theory, at 500 eV and Γ. They were interpolated to 4×4×4 wavevectors, with the long-ranged forces of the Born charges. A mode's diffusivity sums its couplings to the others by the heat flux, and we gave that sum's delta function a Gaussian's standard deviation of 1.2 meV, which is four spacings of the lower half of the modes. The modes have Bose–Einstein statistics, and the structure is frozen at every temperature. Anharmonicity, the long free paths of sound waves, any electrons' heat and a film's interfaces are left out.", "known_error": "It usually reads low, and it failed its check on films. For about 55 bulk oxide glasses at room temperature, it gave a median 0.8 of the measured value, and 0.65 to 1.1 for eight in ten. About a quarter of those were measured as diffusivities, which we multiplied by our own heat capacities. For 19 oxide and nitride films the median was 0.8 too, but that range was 0.5 to 1.6, and it predicted the changes between one laboratory's films no better than assuming none. In–Zn and In–Ga–Zn oxides read 0.45 to 0.75, and no oxide of Hf or Zr could be checked. Other temperatures are nearly unchecked, and the cold values can be much lower still, as Si₃N₄'s was at 100 K.", "at_300_k_w_per_m_k": 0.802, "along_x_y_and_z_at_300_k_w_per_m_k": [0.819, 0.817, 0.77], "by_temperature_w_per_m_k": {"100 K": 0.426, "150 K": 0.572, "200 K": 0.676, "250 K": 0.749, "300 K": 0.802, "400 K": 0.868, "500 K": 0.904, "600 K": 0.926}}, "dielectric_response": {"method": "Perturbation theory in r²SCAN+rVV10 by our DFT code, on a shifted 2×2×2 mesh, with the ions' part from the harmonic modes at Γ. One soft mode can dominate that part in a cell.", "known_error": "These weren't themselves checked against measurements. In 356 oxide cells both constants were a median 2% above those of a method in VASP, whose static constant erred by about 25% against measured oxides. That one was 1.6 to 1.8 times too high for five of nine films with much La or Zr, and only 0.4 to 0.6 of the four highest measured constants, those of Nb₂O₅, SrTa₂O₆, LaLuO₃ and a bismuth borate.", "electronic_dielectric_constant": 4.1, "static_dielectric_constant": 15.0, "mean_born_charges_e": {"Al": 2.88, "In": 3.41, "O": -2.06, "Sn": 4.02}}, "run_times": ["r²SCAN+rVV10 relaxation, perturbation theory with a field and Allen–Feldman sums in our DFT code (99 atoms): 526 s on 16 vCPUs (AMD EPYC)."]}